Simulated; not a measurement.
{"formula": "HfZr2RhAu2Al3", "space_group": "Amm2", "property": "Bader charges", "method": {"name": "r²SCAN, with Bader's analysis of the density", "program": "our DFT code", "known_error": "In our tests on over 100 crystals, our DFT code's and VASP's mean charges of an element differed by 0.01 e in the median, and by about 0.3 e at most, in perchlorates, where our DFT code's match a calculation with all the electrons."}, "notes": ["A Bader charge is not an oxidation state: in a salt it's usually smaller, and in an alloy it also counts how the atoms share the space.", "Our own script averages the atoms' charges, and gives any maximum of the density on a bond between two like atoms of a non-metal or metalloid to those atoms.", "Electrons between the atoms, as in an electride, count as an atom's unless the density has a maximum there.", "The values leave out spin–orbit coupling."], "values": {"mean_charges_e": {"Hf": 1.72, "Zr": 1.67, "Rh": -3.61, "Au": -2.92, "Al": 1.47}, "mean_basin_volumes_Å3": {"Hf": 14.4, "Zr": 14.4, "Rh": 31.0, "Au": 30.2, "Al": 8.9}}, "structure": {"cell": {"a": 4.115, "b": 11.615, "c": 6.759}, "sites": [["Hf", "2a", 0, 0, 0], ["Zr", "4d", 0, 0.205, 0.3875], ["Rh", "2a", 0, 0, 0.5973], ["Au", "4e", 0.5, 0.1648, 0.0915], ["Al", "2b", 0.5, 0, 0.3541], ["Al", "4e", 0.5, 0.1204, 0.7119]], "relaxed_in": "r²SCAN", "starting_structure": "a calculated one from the Open Quantum Materials Database"}, "ground_state": {"method": "r²SCAN", "program": "our DFT code", "energy_above_hull_meV_per_atom": 0, "magnetic_order": "none"}, "run_times": {"this_property": ["Our DFT code, r²SCAN single point with Bader charges (9 atoms, 540 k-points): 50 s on 4 vCPUs (AMD EPYC)."]}}